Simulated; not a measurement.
{"formula": "SrSe", "space_group": "Fm-3m", "property": "point defect", "of": {"defect": "V on Sr's site"}, "method": {"name": "r²SCAN+rVV10 supercell at one k-point, searched from several starting structures in PBEsol, corrected for its size, and set against HSE06's band edges", "program": "VASP 6.6.1, with our DFT code for the band edges and the permittivity, and pydefect 0.10.1 for the correction", "known_error": "Twenty-nine levels of Ti to Cu, nearly all in tetrahedral semiconductors, were 0.2 eV from measured ones on average, but both in gaps of over 3.5 eV were 0.8 too high; formation energies were 0.5 eV off for Schottky and Frenkel pairs, nearly all in halides, and a like calculation of neutral oxygen vacancies was 0.8 eV off."}, "notes": ["Charges from +3 to −1 were calculated, in a supercell of 54 atoms whose images lie 13.2 Å apart. There, at one mean-value k-point, away from Γ, VASP relaxed 27 defect structures with PBEsol, and then, with r²SCAN+rVV10, the best at each charge that the defect held. A relaxation stops, often at its first step in the second functional, once it is predicted to gain under 4 meV more in the first or 8 meV in the second, and that gain is counted. One that runs out of steps may have up to 50 meV left. The size correction (after Kumagai and Oba) uses a static permittivity of 10.2.", "Only the nearest neighbours are listed, so longer bonds may be left out.", "The remaining notes are on the crystal's structure and ground state.", "The gap in r²SCAN+rVV10 is typically 20 to 30% too narrow, by our tests."], "caution": "Some of these results are doubtful; see the notes after them.", "structure": {"cell": {"a": 6.243}, "sites": [["Sr", "4a", 0, 0, 0], ["Se", "4b", 0.5, 0.5, 0.5]], "relaxed_in": "r²SCAN+rVV10", "starting_structure": "a measured one from the Crystallography Open Database"}, "values": {"stable_charges": null, "transition_levels": null, "formation_energy_with_fermi_level_at_valence_band_top_eV": null, "formation_energy_with_fermi_level_in_mid_gap_eV": null}, "ground_state": {"method": "r²SCAN+rVV10", "program": "our DFT code", "energy_above_hull_meV_per_atom": 0, "magnetic_order": "none"}, "notes_on_the_results": {"notes": ["The band edges are HSE06's, by our DFT code, 3.1 eV apart. Aligned by the mean electrostatic potential, HSE06's valence-band top lies 0.32 eV below r²SCAN+rVV10's, and its conduction-band bottom 0.18 eV above r²SCAN+rVV10's, whose gap is 2.57 eV with the supercell's settings. Unless it is said below, a deep level stays put while those edges move, so its depth changes by that edge's shift.", "The defect's levels aren't settled, since at a charge of +3 a run didn't finish or didn't settle.", "The study goes on without counting those runs of the defect, so none of the numbers below is settled. As the Fermi level rises through the gap, the defect's charge goes from +1 to 0. (+1/0) lies 0.87 eV above the valence-band top and 2.19 eV below the conduction-band bottom.", "At a charge of +1, with two unpaired electrons and 92% of the atoms' spin on one V, it has 6 Se at 2.76 to 2.81 Å, where Sr had 6 Se at 3.12 Å. At a charge of 0, with three unpaired electrons and 97% of the atoms' spin on one V, it has 6 Se at 2.91 Å, where Sr had 6 Se at 3.12 Å.", "Formation energy, not settled: 1.24 eV with the Fermi level in mid-gap (0.36 eV at the valence-band top and 1.24 eV at the conduction-band bottom), under the conditions of growth that favour the defect most, with chemical potentials, counted from the elements at 0 K, of −1.13 eV for V and −3.78 eV for Sr, in equilibrium with solid VSe from the Materials Project.", "At a charge of +1 the defect can capture an electron from the conduction-band bottom, which frees 2.19 eV. Its luminescence isn't settled, since its levels aren't, so these numbers are only for information. The atoms then move, by 3.2 amu^½ Å in mass-weighted distance, and give 0.54 eV to phonons, so the emission peaks at 1.65 eV. Of that relaxation, 0.19 eV is the correction for the cell's size, mostly for the ions' polarisation beyond it. The motion and its forces are only those within the cell. By the forces that set off that motion, the phonons' mean energy is 18 meV, and so the Huang–Rhys factor is 30. That makes the band 0.23 eV wide at half its height in the cold, and 0.40 eV at 300 K. The two states' parabolas cross 1.2 eV up, which is the classical barrier to capture without light. Any error in HSE06's gap passes into these energies.", "At a charge of +3 at least one starting structure didn't settle, or rearranged the whole cell, and is left out. Where V has a partly filled d or f shell, its levels are less sure, since r²SCAN misplaces such a shell."]}, "run_times": {"this_property": ["Our DFT code, r²SCAN single point, 2 runs (2 atoms): 4 s (5×5×5 k-mesh) and 5 s (9×9×9 k-mesh) on 4 vCPUs (AMD EPYC).", "Our DFT code, r²SCAN single point with band energies, 2 runs (2 atoms, 5×5×5 k-mesh): 3 s (bands at 6 k-points) and 5 s (bands at 46 k-points) on 4 vCPUs (AMD EPYC).", "Our DFT code, HSE06 single point with band energies (2 atoms, 5×5×5 k-mesh, bands at 1 k-point): 9 s on 16 vCPUs (Intel Xeon).", "Our DFT code, r²SCAN single point with band energies (2 atoms, 7×7×7 k-mesh, bands at 4 k-points): 6 s on 4 vCPUs (Intel Xeon).", "Our DFT code, r²SCAN DFPT Γ-point phonons, permittivity and Born charges with their ground state (2 atoms, 5×5×5 k-mesh, further k-points of its own for the field's response): 25 s on 4 vCPUs (Intel Xeon).", "pydefect, finite-size charge corrections, 27 runs: 1 to 3 s each on 4 vCPUs (AMD EPYC), summing to 61 s.", "Its runs, timed or not, include those on the perfect crystal, and any on an element, but not those behind its hull of competing phases."]}}